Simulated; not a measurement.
{"formula": "EuRu2As2", "space_group": "I4/mmm", "property": "Mössbauer parameters", "of": {"nucleus": "151Eu"}, "method": {"name": "r²SCAN", "program": "dft", "known_error": "In our tests its isomer shifts missed 26 measured ones by 1.3 mm/s on average, of a range of 14."}, "notes": ["The parameters are for atoms at rest. Velocities are for the γ ray of 21.54 keV. The coupling is eQVzz, for the ground level's tabulated quadrupole moment Q of +903 mb (Stone, IAEA, INDC(NDS)-0833, 2021).", "The isomer shift is against EuF₃, from the density at the nucleus by a straight line that is fitted to the measured shifts of 26 sites. It spreads the shifts of Eu(II) about half as widely again as they are measured. For Eu(III) it has held only in oxides and a fluoride. Beside Cl and Br, r²SCAN left that ion partly divalent, and its shift 4 mm/s too low. We haven't compared this nucleus's calculated couplings with measured ones.", "Spin–orbit coupling is left out, which can move the gradients at and beside Eu. In our tests it moved some heavy elements' by next to nothing, and Bi's in Bi₂Se₃ by over half.", "The gradients are those of the magnetic state, whose order, uneven filling of the orbitals or slight distortion can give a site a gradient or an asymmetry that the structure's symmetry forbids.", "In a metal, Eu that is really trivalent or of intermediate valence can come out too nearly divalent, with a shift that is several mm/s too low.", "The remaining notes are on the crystal's structure and ground state.", "r²SCAN puts Eu's filled 4f levels too high, which narrows the gap of a compound of divalent Eu or closes it, and its volume can be 5% too small.", "r²SCAN can choose the wrong magnetic order in a metal."], "values": {"sites": {"Eu": {"isomer_shift_mm_per_s": -10.2, "quadrupole_coupling_mm_per_s": -12.03, "Vzz_1e21_V_per_m2": -9.57, "asymmetry": 0, "Vzz_axis": "along c"}}}, "structure": {"cell": {"a": 4.172, "c": 10.804}, "sites": [["Eu", "2a", 0, 0, 0], ["Ru", "4d", 0, 0.5, 0.25], ["As", "4e", 0, 0, 0.3627]], "relaxed_in": "r²SCAN", "starting_structure": "a calculated one from the Materials Project"}, "ground_state": {"method": "r²SCAN", "program": "dft", "energy_above_hull_meV_per_atom": 0, "magnetic_order": "ferromagnetic"}, "notes_on_the_results": {"notes": ["No hyperfine field is given, since in our tests at Eu and Gd its contact part was 3 to 8 times the whole measured field."]}, "run_times": {"this_property": ["r²SCAN single point with electric field gradients (5 atoms, 4,608 k-points, spin-polarised): 46 s on 16 vCPUs (AMD EPYC).", "r²SCAN single point with electric field gradients (5 atoms, 1,944 k-points, spin-polarised): 72 s on 4 vCPUs (AMD EPYC).", "Together these used 17 vCPU-minutes."]}}